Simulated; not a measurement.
{"formula": "ScSBr", "space_group": "Pmmn", "property": "Bader charges", "method": {"name": "r²SCAN+rVV10, with Bader's analysis of the density", "program": "our DFT code", "known_error": "In our tests on over 100 crystals, our DFT code's and VASP's mean charges of an element differed by 0.01 e in the median, and by about 0.3 e at most, in perchlorates, where our DFT code's match a calculation with all the electrons."}, "notes": ["A Bader charge is not an oxidation state: in a salt it's usually smaller, and in an alloy it also counts how the atoms share the space.", "Our own script averages the atoms' charges, and gives any maximum of the density on a bond between two like atoms of a non-metal or metalloid to those atoms.", "The remaining notes are on the crystal's structure and ground state.", "The gap in r²SCAN+rVV10 is typically 20 to 30% too narrow, by our tests."], "structure": {"origin_choice": 2, "cell": {"a": 3.755, "b": 5.094, "c": 7.941}, "sites": [["Sc", "2a", 0.25, 0.25, 0.1286], ["S", "2b", 0.25, 0.75, 0.093], ["Br", "2b", 0.25, 0.75, 0.6358]], "relaxed_in": "r²SCAN+rVV10", "starting_structure": "a calculated one, made by putting other elements into a structure from the Materials Project or the Crystallography Open Database and relaxing it with the learned potential PET-OMat"}, "values": {"mean_charges_e": {"Sc": 1.89, "S": -1.25, "Br": -0.65}, "mean_basin_volumes_Å3": {"Sc": 10.1, "S": 28.8, "Br": 37.1}}, "ground_state": {"method": "r²SCAN+rVV10", "program": "our DFT code", "energy_above_hull_meV_per_atom": 0, "magnetic_order": "none"}, "run_times": {"this_property": ["Our DFT code, r²SCAN+rVV10 single point with Bader charges (6 atoms, 240 k-points): 16 s on 4 vCPUs (Intel Xeon)."]}}